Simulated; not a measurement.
{"formula": "Al4TiO8", "space_group": "C2/m", "property": "dielectric response", "method": {"name": "r²SCAN perturbation theory, at 0 K", "program": "dft", "known_error": "In our tests against measurements, in r²SCAN, electronic permittivities under 5, in transition metals' compounds, were typically 10% off (4 crystals), and static ones from 20 to 40 were 16% off (20, mostly measured at room temperature)."}, "notes": ["The indices and the reflectance, at normal incidence, hold well below the gap and above the vibrations, and the polarisability is by Clausius and Mossotti's relation. A single permittivity is a mean over directions, and the single index and the reflectance follow from the mean electronic permittivity. The principal indices are listed lowest first, and the birefringence is their spread.", "Tensors have x along a and y in the plane of a and b, and a Born tensor is that of the atom at its site's listed position, with a row for each direction of the field. An element's sites are numbered in the structure's order.", "The listed frequencies are harmonic, at Γ and transverse, with each degenerate set given once. Stability away from Γ wasn't calculated.", "The remaining notes are on the crystal's structure and ground state.", "The gap in r²SCAN is typically 20 to 30% too narrow, by our tests."], "values": {"static_permittivity": 21.7, "electronic_permittivity": 3.48, "ionic_permittivity": 18.2, "refractive_index": 1.87, "principal_refractive_indices": [1.76, 1.905, 1.929], "birefringence": 0.169, "reflectance_below_the_gap": 0.091, "electronic_polarisability_Å3_per_formula_unit": 14.3, "static_permittivity_tensor": [[7.96, 0, 0.91], [0, 42.8, 0], [0.91, 0, 14.4]], "electronic_permittivity_tensor": [[3.11, 0, 0.07], [0, 3.72, 0], [0.07, 0, 3.62]], "born_charges_e": [{"site": "Al1", "mean": 3.26, "tensor": [[3.06, 0, 0.22], [0, 3.12, 0], [0.1, 0, 3.59]]}, {"site": "Al2", "mean": 2.85, "tensor": [[2.99, 0, -0.51], [0, 2.7, 0], [-0.15, 0, 2.87]]}, {"site": "Ti", "mean": 4.86, "tensor": [[3.02, 0, 0.7], [0, 6.6, 0], [0.44, 0, 4.96]]}, {"site": "O1", "mean": -1.96, "tensor": [[-2.39, 0, 0.28], [0, -2.02, 0], [0.05, 0, -1.47]]}, {"site": "O2", "mean": -2.21, "tensor": [[-1.54, 0, -0.82], [0, -1.93, 0], [-0.85, 0, -3.15]]}, {"site": "O3", "mean": -2.11, "tensor": [[-1.91, 0, -0.21], [0, -1.9, 0], [-0.1, 0, -2.54]]}, {"site": "O4", "mean": -2.26, "tensor": [[-1.72, 0, 0.68], [0, -3.27, 0], [0.73, 0, -1.79]]}], "infrared_active_frequencies_cm-1": [100, 201, 249, 275, 297, 304, 334, 359, 458, 481, 517, 548, 578, 590, 706, 762, 802, 809], "permittivity_that_each_adds": [9.62, 0.19, 0.04, 0.4, 1.4, 1.09, 0.99, 1.51, 0.06, 0.92, 0.33, 0.27, 0.07, 0.84, 0.26, 0.0, 0.08, 0.18], "other_optical_frequencies_cm-1": [176, 206, 259, 266, 323, 335, 396, 397, 436, 460, 540, 565, 576, 658, 736, 807, 807, 895], "highest_polar_longitudinal_frequency_cm-1": 928}, "structure": {"cell": {"a": 11.724, "b": 2.935, "c": 9.248, "beta": 123.82}, "sites": [["Al", "4i", 0.238, 0, 0.6323], ["Al", "4i", 0.4631, 0, 0.2892], ["Ti", "2a", 0, 0, 0], ["O", "4i", 0.1047, 0, 0.6846], ["O", "4i", 0.1702, 0, 0.2259], ["O", "4i", 0.3564, 0, 0.5435], ["O", "4i", 0.439, 0, 0.0834]], "relaxed_in": "r²SCAN", "starting_structure": "a calculated one, made by putting other elements into a structure from the Materials Project or the Crystallography Open Database and relaxing it with the learned potential PET-OMat"}, "ground_state": {"method": "r²SCAN", "program": "dft", "energy_above_hull_meV_per_atom": 21, "magnetic_order": "none"}, "notes_on_the_results": {"notes": ["Of the 18.2 that the ions add to the mean permittivity, 9.62 comes from the vibration at 100 cm⁻¹ (kinetic energy 81% Ti) and 1.51 from that at 359 cm⁻¹ (81% O and 19% Al). The polar vibrations' mean frequency, weighted by what each adds and taken over inverse squares, is 133 cm⁻¹.", "The lowest optical vibration's kinetic energy is 81% Ti, and the highest one's 75% O and 25% Al.", "The structure's symmetry forbids piezoelectricity."]}, "run_times": {"this_property": ["r²SCAN DFPT Γ-point phonons, permittivity and Born charges with their ground state (13 atoms, 108 k-points, further k-points of its own for the field's response): 40 s on 4 vCPUs (Intel Xeon 6975P-C)."]}}